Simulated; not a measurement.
{"series": "Core levels after adsorption of compounds of In on α-cristobalite SiO₂(101) with 4.9 single silanols per nm²", "what_changes": "the ligands", "about": "These values are gathered from the members' own records, and the series may have further members that aren't given here. A pair of members is compared in the methods that have both. The methods disagree on it if two put it in opposite orders, each by more than any stated margin, and it's otherwise too close to tell if one is within that margin. Signs are counted likewise. A percentage is null where the mean size is within the margin. Agreement between methods doesn't show that they're right.", "quantities": [{"quantity": "In 3d5/2 binding energy from the clean face's vacuum level, in eV", "methods_and_checks": ["Plane-wave PAW DFT in VASP 6.6.1, as the difference of total energies with and without a core hole, corrected on a surface for the hole's periodic images. Each functional takes the same structure, which r²SCAN+rVV10 in our DFT code relaxed, mostly from a learned potential's proposal. Each element's binding energies are tied to one measured line, so the functionals' agreement on their size shows little, and it's their changes between members that test them. The runs have a frozen core, and on our test molecules r²SCAN's 2p shifts of Al, Si, P and S were on average 6 to 7% larger than all-electron PySCF's, by up to 0.6 eV, and some metals' were off by as large a share or more. A small shift whose initial- and final-state parts nearly cancel can be off by a larger one. A member with unlike atoms of an element gives the sort that its note names. Unless the quantity names an element, that atom can be of another element from one member to the next, as the one that binds comes first. Outside metals each face has its own zero, its vacuum level, so a change of binding energy between faces includes that of their potentials, and spectra wouldn't show it as it stands. Members can differ in their site and coverage, and their own records have the known errors."], "members": [{"member": "InCl3", "note": "3d5/2 of In in InCl3, bonded to 3 Cl, and to O of the surface; its sort is unchecked against measurements", "r²SCAN": 451.85, "HSE06": 451.89, "PBEsol": 451.69}, {"member": "InBr3", "note": "3d5/2 of In in InBr3, bonded to 3 Br, and to O of the surface; its sort is unchecked against measurements", "r²SCAN": 451.66, "HSE06": 451.69, "PBEsol": 451.5}, {"member": "InI3", "note": "3d5/2 of In in InI3, bonded to 3 I, and to O of the surface; its sort is unchecked against measurements", "r²SCAN": 451.37, "HSE06": 451.39, "PBEsol": 451.21}, {"member": "InMe2Cl", "note": "3d5/2 of In in InMe2Cl, bonded to 2 C and Cl, and to O of the surface; its sort is unchecked against measurements", "r²SCAN": 450.64, "HSE06": 450.65, "PBEsol": 450.57}, {"member": "InMe3", "note": "3d5/2 of In in InMe3, bonded to 3 C, and to O of the surface; its sort is unchecked against measurements", "r²SCAN": 449.49, "HSE06": 449.48, "PBEsol": 449.46}, {"member": "InMe2(OiPr)", "note": "3d5/2 of In in InMe2(OiPr), bonded to 2 C and O, and to O of the surface; its sort is unchecked against measurements", "r²SCAN": 450.61, "HSE06": 450.62, "PBEsol": 450.54}, {"member": "InEt3", "note": "3d5/2 of In in InEt3, bonded to 3 C, and to O of the surface; its sort is unchecked against measurements", "r²SCAN": 449.09, "HSE06": 449.1, "PBEsol": 449.06}], "agreement": {"margin": 0.1, "all methods": {"on_each_member's_sign": {"agree": 7, "disagree": 0}, "on_each_pair's_order": {"agree": 20, "disagree": 0, "too_close_to_tell": 1}}, "HSE06 against r²SCAN": {"on_each_member's_sign": {"agree": 7, "disagree": 0}, "on_each_pair's_order": {"agree": 20, "disagree": 0, "too_close_to_tell": 1}, "mean_difference": 0.0157, "mean_absolute_difference_as_percent_of_the_mean_size": 0.0, "mean_absolute_difference_in_changes_between_members_as_percent_of_their_mean_size": 1.5}, "PBEsol against r²SCAN": {"on_each_member's_sign": {"agree": 7, "disagree": 0}, "on_each_pair's_order": {"agree": 20, "disagree": 0, "too_close_to_tell": 1}, "mean_difference": -0.0971, "mean_absolute_difference_as_percent_of_the_mean_size": 0.0, "mean_absolute_difference_in_changes_between_members_as_percent_of_their_mean_size": 5.5}}}, {"quantity": "shift of the named atom's line from the free molecule's, in eV", "methods_and_checks": ["Plane-wave PAW DFT in VASP 6.6.1, as the difference of total energies with and without a core hole, corrected on a surface for the hole's periodic images. Each functional takes the same structure, which r²SCAN+rVV10 in our DFT code relaxed, mostly from a learned potential's proposal. Each element's binding energies are tied to one measured line, so the functionals' agreement on their size shows little, and it's their changes between members that test them. The runs have a frozen core, and on our test molecules r²SCAN's 2p shifts of Al, Si, P and S were on average 6 to 7% larger than all-electron PySCF's, by up to 0.6 eV, and some metals' were off by as large a share or more. A small shift whose initial- and final-state parts nearly cancel can be off by a larger one. A member with unlike atoms of an element gives the sort that its note names. Unless the quantity names an element, that atom can be of another element from one member to the next, as the one that binds comes first. Outside metals each face has its own zero, its vacuum level, so a change of binding energy between faces includes that of their potentials, and spectra wouldn't show it as it stands. Members can differ in their site and coverage, and their own records have the known errors."], "members": [{"member": "InCl3", "note": "3d5/2 of In in InCl3, bonded to 3 Cl, and to O of the surface; counted from free InCl3's In bonded to 3 Cl; its sort is unchecked against measurements", "r²SCAN": -1.45, "HSE06": -1.45, "PBEsol": -1.46}, {"member": "InBr3", "note": "3d5/2 of In in InBr3, bonded to 3 Br, and to O of the surface; counted from free InBr3's In bonded to 3 Br; its sort is unchecked against measurements", "r²SCAN": -1.27, "HSE06": -1.28, "PBEsol": -1.28}, {"member": "InI3", "note": "3d5/2 of In in InI3, bonded to 3 I, and to O of the surface; counted from free InI3's In bonded to 3 I; its sort is unchecked against measurements", "r²SCAN": -1.05, "HSE06": -1.08, "PBEsol": -1.07}, {"member": "InMe2Cl", "note": "3d5/2 of In in InMe2Cl, bonded to 2 C and Cl, and to O of the surface; counted from free InMe2Cl's In bonded to 2 C and Cl; its sort is unchecked against measurements", "r²SCAN": -0.84, "HSE06": -0.85, "PBEsol": -0.87}, {"member": "InMe3", "note": "3d5/2 of In in InMe3, bonded to 3 C, and to O of the surface; counted from free InMe3's In bonded to 3 C; its sort is unchecked against measurements", "r²SCAN": -1.01, "HSE06": -1.01, "PBEsol": -1.04}, {"member": "InMe2(OiPr)", "note": "3d5/2 of In in InMe2(OiPr), bonded to 2 C and O, and to O of the surface; counted from free InMe2(OiPr)'s In bonded to O and 2 C; its sort is unchecked against measurements", "r²SCAN": -0.11, "HSE06": -0.13, "PBEsol": -0.14}, {"member": "InEt3", "note": "3d5/2 of In in InEt3, bonded to 3 C, and to O of the surface; counted from free InEt3's In bonded to 3 C; its sort is unchecked against measurements", "r²SCAN": -1.04, "HSE06": -1.04, "PBEsol": -1.07}], "agreement": {"margin": 0.1, "all methods": {"on_each_member's_sign": {"agree": 7, "disagree": 0}, "on_each_pair's_order": {"agree": 18, "disagree": 0, "too_close_to_tell": 3}}, "HSE06 against r²SCAN": {"on_each_member's_sign": {"agree": 7, "disagree": 0}, "on_each_pair's_order": {"agree": 18, "disagree": 0, "too_close_to_tell": 3}, "mean_difference": -0.01, "mean_absolute_difference_as_percent_of_the_mean_size": 1.0, "mean_absolute_difference_in_changes_between_members_as_percent_of_their_mean_size": 2.8}, "PBEsol against r²SCAN": {"on_each_member's_sign": {"agree": 7, "disagree": 0}, "on_each_pair's_order": {"agree": 18, "disagree": 0, "too_close_to_tell": 3}, "mean_difference": -0.0229, "mean_absolute_difference_as_percent_of_the_mean_size": 2.4, "mean_absolute_difference_in_changes_between_members_as_percent_of_their_mean_size": 2.2}}}, {"quantity": "Cl 2p3/2 binding energy from the clean face's vacuum level, in eV", "methods_and_checks": ["Plane-wave PAW DFT in VASP 6.6.1, as the difference of total energies with and without a core hole, corrected on a surface for the hole's periodic images. Each functional takes the same structure, which r²SCAN+rVV10 in our DFT code relaxed, mostly from a learned potential's proposal. Each element's binding energies are tied to one measured line, so the functionals' agreement on their size shows little, and it's their changes between members that test them. The runs have a frozen core, and on our test molecules r²SCAN's 2p shifts of Al, Si, P and S were on average 6 to 7% larger than all-electron PySCF's, by up to 0.6 eV, and some metals' were off by as large a share or more. A small shift whose initial- and final-state parts nearly cancel can be off by a larger one. A member with unlike atoms of an element gives the sort that its note names. Unless the quantity names an element, that atom can be of another element from one member to the next, as the one that binds comes first. Outside metals each face has its own zero, its vacuum level, so a change of binding energy between faces includes that of their potentials, and spectra wouldn't show it as it stands. Members can differ in their site and coverage, and their own records have the known errors."], "members": [{"member": "InCl3", "note": "2p3/2 of Cl in InCl3, bonded to In; its sort is unchecked against measurements", "r²SCAN": 204.89, "HSE06": 204.89, "PBEsol": 204.91}, {"member": "InMe2Cl", "note": "2p3/2 of Cl in InMe2Cl, bonded to In; its sort is unchecked against measurements", "r²SCAN": 204.06, "HSE06": 204.03, "PBEsol": 204.1}], "agreement": {"margin": 0.1, "all methods": {"on_each_member's_sign": {"agree": 2, "disagree": 0}, "on_each_pair's_order": {"agree": 1, "disagree": 0}}, "HSE06 against r²SCAN": {"on_each_member's_sign": {"agree": 2, "disagree": 0}, "on_each_pair's_order": {"agree": 1, "disagree": 0}, "mean_difference": -0.015, "mean_absolute_difference_as_percent_of_the_mean_size": 0.0, "mean_absolute_difference_in_changes_between_members_as_percent_of_their_mean_size": 3.6}, "PBEsol against r²SCAN": {"on_each_member's_sign": {"agree": 2, "disagree": 0}, "on_each_pair's_order": {"agree": 1, "disagree": 0}, "mean_difference": 0.03, "mean_absolute_difference_as_percent_of_the_mean_size": 0.0, "mean_absolute_difference_in_changes_between_members_as_percent_of_their_mean_size": 2.4}}}, {"quantity": "shift from the substrate's own line, of a surface atom that the species has changed, in eV", "methods_and_checks": ["Plane-wave PAW DFT in VASP 6.6.1, as the difference of total energies with and without a core hole, corrected on a surface for the hole's periodic images. Each functional takes the same structure, which r²SCAN+rVV10 in our DFT code relaxed, mostly from a learned potential's proposal. Each element's binding energies are tied to one measured line, so the functionals' agreement on their size shows little, and it's their changes between members that test them. The runs have a frozen core, and on our test molecules r²SCAN's 2p shifts of Al, Si, P and S were on average 6 to 7% larger than all-electron PySCF's, by up to 0.6 eV, and some metals' were off by as large a share or more. A small shift whose initial- and final-state parts nearly cancel can be off by a larger one. A member with unlike atoms of an element gives the sort that its note names. Unless the quantity names an element, that atom can be of another element from one member to the next, as the one that binds comes first. Outside metals each face has its own zero, its vacuum level, so a change of binding energy between faces includes that of their potentials, and spectra wouldn't show it as it stands. Members can differ in their site and coverage, and their own records have the known errors."], "members": [{"member": "InCl3", "note": "1s of surface O bonded to H and Si, and to In of the species; its sort is unchecked against measurements", "r²SCAN": 1.47, "HSE06": 1.49, "PBEsol": 1.37}, {"member": "InBr3", "note": "1s of surface O bonded to H and Si, and to In of the species; its sort is unchecked against measurements", "r²SCAN": 1.31, "HSE06": 1.34, "PBEsol": 1.22}, {"member": "InI3", "note": "1s of surface O bonded to H and Si, and to In of the species; its sort is unchecked against measurements", "r²SCAN": 1.11, "HSE06": 1.13, "PBEsol": 1.02}, {"member": "InMe2Cl", "note": "1s of surface O bonded to H and Si, and to In of the species; its sort is unchecked against measurements", "r²SCAN": 1.02, "HSE06": 1.03, "PBEsol": 0.95}, {"member": "InMe3", "note": "1s of surface O bonded to H and Si, and to In of the species; its sort is unchecked against measurements", "r²SCAN": 0.8, "HSE06": 0.8, "PBEsol": 0.73}, {"member": "InMe2(OiPr)", "note": "1s of surface O bonded to H and Si, and to In of the species; its sort is unchecked against measurements", "r²SCAN": 1.27, "HSE06": 1.29, "PBEsol": 1.21}, {"member": "InEt3", "note": "1s of surface O bonded to H and Si, and to In of the species; its sort is unchecked against measurements", "r²SCAN": 0.67, "HSE06": 0.67, "PBEsol": 0.61}], "agreement": {"margin": 0.1, "all methods": {"on_each_member's_sign": {"agree": 7, "disagree": 0}, "on_each_pair's_order": {"agree": 19, "disagree": 0, "too_close_to_tell": 2}}, "HSE06 against r²SCAN": {"on_each_member's_sign": {"agree": 7, "disagree": 0}, "on_each_pair's_order": {"agree": 19, "disagree": 0, "too_close_to_tell": 2}, "mean_difference": 0.0143, "mean_absolute_difference_as_percent_of_the_mean_size": 1.3, "mean_absolute_difference_in_changes_between_members_as_percent_of_their_mean_size": 3.8}, "PBEsol against r²SCAN": {"on_each_member's_sign": {"agree": 7, "disagree": 0}, "on_each_pair's_order": {"agree": 19, "disagree": 0, "too_close_to_tell": 2}, "mean_difference": -0.0771, "mean_absolute_difference_as_percent_of_the_mean_size": 7.1, "mean_absolute_difference_in_changes_between_members_as_percent_of_their_mean_size": 5.4}}}, {"quantity": "C 1s binding energy from the clean face's vacuum level, in eV", "methods_and_checks": ["Plane-wave PAW DFT in VASP 6.6.1, as the difference of total energies with and without a core hole, corrected on a surface for the hole's periodic images. Each functional takes the same structure, which r²SCAN+rVV10 in our DFT code relaxed, mostly from a learned potential's proposal. Each element's binding energies are tied to one measured line, so the functionals' agreement on their size shows little, and it's their changes between members that test them. The runs have a frozen core, and on our test molecules r²SCAN's 2p shifts of Al, Si, P and S were on average 6 to 7% larger than all-electron PySCF's, by up to 0.6 eV, and some metals' were off by as large a share or more. A small shift whose initial- and final-state parts nearly cancel can be off by a larger one. A member with unlike atoms of an element gives the sort that its note names. Unless the quantity names an element, that atom can be of another element from one member to the next, as the one that binds comes first. Outside metals each face has its own zero, its vacuum level, so a change of binding energy between faces includes that of their potentials, and spectra wouldn't show it as it stands. Members can differ in their site and coverage, and their own records have the known errors."], "members": [{"member": "InMe2Cl", "note": "1s of C in InMe2Cl, bonded to 3 H and In; its sort is unchecked against measurements", "r²SCAN": 289.37, "HSE06": 289.4, "PBEsol": 289.47}, {"member": "InMe3", "note": "1s of C in InMe3, bonded to 3 H and In; its sort is unchecked against measurements", "r²SCAN": 288.6, "HSE06": 288.62, "PBEsol": 288.68}, {"member": "InMe2(OiPr)", "note": "1s of C in InMe2(OiPr), bonded to 3 H and In; its sort is unchecked against measurements", "r²SCAN": 289.33, "HSE06": 289.37, "PBEsol": 289.41}, {"member": "InEt3", "note": "1s of C in InEt3, bonded to 2 H, C and In; its sort is unchecked against measurements", "r²SCAN": 288.71, "HSE06": 288.76, "PBEsol": 288.83}], "agreement": {"margin": 0.1, "all methods": {"on_each_member's_sign": {"agree": 4, "disagree": 0}, "on_each_pair's_order": {"agree": 5, "disagree": 0, "too_close_to_tell": 1}}, "HSE06 against r²SCAN": {"on_each_member's_sign": {"agree": 4, "disagree": 0}, "on_each_pair's_order": {"agree": 5, "disagree": 0, "too_close_to_tell": 1}, "mean_difference": 0.035, "mean_absolute_difference_as_percent_of_the_mean_size": 0.0, "mean_absolute_difference_in_changes_between_members_as_percent_of_their_mean_size": 3.4}, "PBEsol against r²SCAN": {"on_each_member's_sign": {"agree": 4, "disagree": 0}, "on_each_pair's_order": {"agree": 5, "disagree": 0, "too_close_to_tell": 1}, "mean_difference": 0.095, "mean_absolute_difference_as_percent_of_the_mean_size": 0.0, "mean_absolute_difference_in_changes_between_members_as_percent_of_their_mean_size": 4.8}}}]}